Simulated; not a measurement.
{"material": "amorphous Al₇₈B₁₀Li₇Si₅ oxide", "family": "silicate glasses and oxynitrides", "design": {"base": "Al", "second": "Si", "second_percent": 5, "third": "Li", "third_percent": 7, "fourth": "B", "fourth_percent": 10, "nitrogen": 0}, "nominal_atomic_percent": {"Al": 31.77, "B": 4.07, "Li": 2.85, "O": 59.27, "Si": 2.04}, "method": "One cell of this glass, which learned potentials quenched from the melt and DFT then relaxed. One cell's values scatter about the glass's. Springs kept the hot anions from pairing. So fast a quench leaves more disorder than a real glass has, and the composition may really crystallise or unmix. VASP then calculated the cells in r²SCAN+rVV10 at one k-point, without spin. A cell counts as relaxed if no force is over 0.15 eV/Å. A learned potential proposes how the ions follow a strain or a field, and directions in which it slides are pinned. That can leave one cell's modulus a fifth too high. The moduli are Voigt's averages, an upper bound. Neighbours are counted within 1.32 times the cation's usual distance to its three nearest anions, and their means are over the cations. The mean bond length averages each kind of bond's median. The formation energy is from the elements' crystals and molecules, whose runs had their own cutoff and k-meshes, with no correction. The electrons' responses are plain r²SCAN's. The spectrum is of independent electrons on a finer mesh, with the empty bands raised by HSE06's shift. Tauc's line is fitted where α is 30,000 to 200,000 per cm, and no gap is given where it ends well below the cells' lowest transitions. The index is at 633 nm, from ε∞ in a finite field, with that spectrum's dispersion.", "check_against_measurements": {"summary": "Against measurements on dense films and bulk glasses of oxides and oxynitrides, this method's mean error, and its root-mean-square error in a change, were: density 1% low and 5% (45 cases); Young's modulus 18% low and 21% (29 cases); index 1% high and 3% (34 cases); dielectric constant κ 3% low and 37% (76 cases); Tauc gap 13% low and 23% (31 cases, and 1 with no value). Over amorphous materials of all sorts, they were 1% high and 2% for 50 bond lengths, and 1% high and 13% for 53 coordination numbers. No formation energy or thermal conductivity was compared.", "properties": {"density": {"bar": "met", "least_change_taken_as_resolved": "12%"}, "Young's modulus": {"bar": "missed, with an error in a change of 21% (23% among films), against a bar of 11% and 64% for predicting no change", "least_change_taken_as_resolved": "26%"}, "refractive index": {"bar": "missed, with an error in a change of 4.1% among films, against a bar of 3.5% and 19% for predicting no change", "least_change_taken_as_resolved": "7%"}, "dielectric constant κ": {"bar": "missed, with an error in a change of 37% (45% among films), against a bar of 15% and 90% for predicting no change", "least_change_taken_as_resolved": "45%"}, "Tauc gap": {"bar": "missed, with an error in a change of 23%, against a bar of 9% and 39% for predicting no change", "least_change_taken_as_resolved": "26%"}, "mean bond length": {"bar": "missed, with an error in a change of 2.7% among films, against a bar of 2% and 22% for predicting no change", "least_change_taken_as_resolved": "4%"}, "mean coordination number": {"bar": "missed, with an error in a change of 13% (15% among films), against a bar of 10% and 69% for predicting no change", "least_change_taken_as_resolved": "17%"}}}, "atoms_in_the_cell": {"Al": 32, "B": 4, "Li": 2, "O": 59, "Si": 2}, "density_g_per_cm3": 3.004, "youngs_modulus_gpa": 146.393, "mean_coordination": 4.4, "mean_bond_length_angstrom": 1.782, "formation_energy_ev_per_atom": -3.096, "bulk_modulus_gpa": 114.176, "shear_modulus_gpa": 56.904, "failures": [], "structure_from_the_learned_potential": {"cubic_cell_side_angstrom": 10.211, "positions_angstrom": {"Al": [[2.406, 5.499, 9.982], [2.944, 7.141, 6.628], [10.151, 1.926, 2.473], [6.828, 1.674, 8.827], [6.452, 1.162, 5.302], [9.848, 7.117, 0.219], [0.248, 5.718, 7.436], [1.651, 5.827, 2.219], [8.034, 5.245, 8.798], [7.816, 10.023, 2.717], [4.732, 3.035, 9.913], [0.295, 8.661, 7.673], [5.207, 6.903, 9.207], [9.352, 6.263, 3.628], [3.734, 9.202, 5.108], [2.415, 0.342, 2.752], [7.474, 7.208, 1.441], [1.569, 4.368, 4.984], [8.941, 0.781, 0.037], [2.855, 3.298, 2.211], [5.89, 3.313, 7.069], [4.574, 9.867, 9.587], [5.537, 2.056, 2.574], [1.099, 0.872, 5.589], [4.317, 7.461, 1.549], [7.472, 8.522, 8.738], [6.6, 4.204, 4.102], [8.474, 4.399, 5.997], [3.31, 4.752, 7.613], [3.813, 5.819, 4.147], [6.327, 8.75, 4.322], [8.427, 7.591, 5.93]], "B": [[3.199, 2.202, 6.593], [9.239, 1.863, 5.26], [4.95, 9.864, 2.221], [2.703, 10.028, 7.534]], "Li": [[6.02, 6.307, 6.558], [10.007, 2.839, 7.583]], "O": [[3.643, 6.844, 10.133], [5.408, 5.399, 3.742], [5.257, 10.026, 5.212], [3.418, 1.032, 7.223], [8.176, 2.654, 5.148], [6.913, 3.263, 2.306], [0.435, 0.939, 9.86], [9.132, 0.545, 1.824], [7.344, 8.351, 2.786], [1.223, 6.616, 0.725], [10.14, 1.541, 4.203], [0.52, 8.633, 9.456], [2.085, 4.435, 1.194], [5.716, 2.47, 4.303], [4.104, 0.746, 2.685], [7.753, 4.862, 0.315], [3.672, 7.437, 5.034], [1.702, 5.105, 8.338], [9.099, 6.585, 1.884], [3.18, 6.601, 2.626], [5.861, 6.867, 0.879], [6.473, 1.647, 7.021], [8.444, 3.835, 7.789], [4.24, 6.316, 7.656], [9.491, 3.345, 1.805], [9.444, 7.728, 4.556], [7.774, 0.141, 9.093], [4.073, 3.263, 6.857], [8.231, 5.025, 4.208], [0.757, 5.469, 3.69], [2.758, 5.357, 5.906], [6.544, 4.478, 6.001], [6.837, 6.554, 8.489], [7.945, 2.264, 0.036], [8.268, 8.083, 0.089], [1.163, 7.273, 7.024], [1.713, 1.925, 2.389], [2.895, 4.127, 3.752], [7.561, 0.069, 4.422], [2.233, 10.09, 4.48], [4.875, 8.708, 3.125], [6.253, 0.441, 2.066], [5.175, 1.292, 9.595], [9.607, 6.087, 9.014], [3.34, 8.927, 6.91], [8.825, 6.052, 6.65], [9.761, 1.371, 6.405], [2.108, 2.398, 5.79], [1.305, 10.055, 7.133], [2.791, 9.924, 9.1], [6.074, 3.424, 8.819], [3.665, 4.237, 9.322], [8.772, 8.587, 7.403], [4.461, 9.254, 1.004], [1.786, 9.622, 1.417], [5.63, 8.685, 8.853], [6.733, 7.7, 5.609], [4.423, 2.954, 1.457], [0.226, 4.287, 6.145]], "Si": [[8.034, 3.53, 1.138], [1.404, 9.863, 10.09]]}}, "structure_relaxed_by_dft": {"cubic_cell_side_angstrom": 10.201, "positions_angstrom": {"Al": [[2.397, 5.493, 9.971], [2.941, 7.133, 6.621], [10.146, 1.936, 2.473], [6.824, 1.678, 8.822], [6.453, 1.164, 5.306], [9.833, 7.107, 0.217], [0.243, 5.707, 7.432], [1.642, 5.824, 2.216], [8.015, 5.238, 8.79], [7.822, 10.013, 2.714], [4.732, 3.041, 9.91], [0.295, 8.657, 7.66], [5.197, 6.901, 9.194], [9.339, 6.251, 3.622], [3.748, 9.177, 5.077], [2.409, 0.341, 2.751], [7.459, 7.204, 1.44], [1.566, 4.356, 4.981], [8.941, 0.782, 0.027], [2.856, 3.295, 2.212], [5.889, 3.321, 7.069], [4.576, 9.865, 9.58], [5.53, 2.058, 2.574], [1.1, 0.864, 5.581], [4.298, 7.455, 1.539], [7.463, 8.514, 8.725], [6.595, 4.195, 4.099], [8.467, 4.391, 5.992], [3.299, 4.745, 7.604], [3.809, 5.808, 4.14], [6.325, 8.752, 4.322], [8.423, 7.577, 5.923]], "B": [[3.204, 2.201, 6.584], [9.223, 1.852, 5.261], [4.946, 9.862, 2.226], [2.712, 10.014, 7.521]], "Li": [[6.005, 6.303, 6.551], [9.997, 2.825, 7.598]], "O": [[3.629, 6.844, 10.113], [5.4, 5.379, 3.721], [5.263, 10.018, 5.224], [3.42, 1.038, 7.23], [8.161, 2.652, 5.152], [6.912, 3.257, 2.308], [0.447, 0.939, 9.841], [9.13, 0.557, 1.818], [7.327, 8.347, 2.785], [1.216, 6.612, 0.723], [10.134, 1.548, 4.2], [0.516, 8.62, 9.441], [2.085, 4.431, 1.196], [5.711, 2.467, 4.304], [4.097, 0.761, 2.681], [7.737, 4.867, 0.316], [3.675, 7.414, 5.029], [1.691, 5.094, 8.333], [9.08, 6.573, 1.884], [3.172, 6.596, 2.621], [5.848, 6.873, 0.87], [6.467, 1.651, 7.021], [8.431, 3.827, 7.784], [4.241, 6.303, 7.647], [9.488, 3.355, 1.801], [9.442, 7.717, 4.551], [7.768, 0.142, 9.078], [4.077, 3.265, 6.85], [8.222, 5.018, 4.204], [0.751, 5.46, 3.686], [2.75, 5.346, 5.905], [6.543, 4.478, 5.994], [6.83, 6.556, 8.478], [7.94, 2.261, 0.036], [8.262, 8.079, 0.088], [1.16, 7.264, 7.018], [1.713, 1.926, 2.383], [2.892, 4.127, 3.749], [7.569, 0.077, 4.42], [2.239, 10.076, 4.476], [4.85, 8.713, 3.15], [6.254, 0.442, 2.074], [5.174, 1.301, 9.597], [9.589, 6.078, 9.006], [3.348, 8.914, 6.894], [8.813, 6.042, 6.645], [9.748, 1.356, 6.403], [2.107, 2.394, 5.782], [1.308, 10.044, 7.123], [2.796, 9.903, 9.097], [6.071, 3.432, 8.816], [3.654, 4.23, 9.312], [8.763, 8.574, 7.392], [4.466, 9.246, 1.005], [1.789, 9.608, 1.418], [5.624, 8.684, 8.836], [6.734, 7.689, 5.596], [4.424, 2.961, 1.457], [0.22, 4.278, 6.135]], "Si": [[8.027, 3.533, 1.134], [1.41, 9.843, 10.079]]}}, "run_times": ["melt and quench on the learned potential PET-MAD-S 1.6 (with VASP's single points, to correct its pressure), 6 runs (98 to 103 atoms): 3,442 to 3,613 s each on 4 vCPUs (Intel Xeon).", "r²SCAN+rVV10 relaxation in VASP, 6 runs (98 to 103 atoms): 218 to 301 s each on 16 vCPUs (AMD EPYC, Intel Xeon).", "r²SCAN response to a field in VASP, 4 runs (98 to 103 atoms): 403 to 810 s each on 16 vCPUs (AMD EPYC, Intel Xeon).", "r²SCAN+rVV10 force constants in VASP, 4 runs (98 to 103 atoms): 568 to 941 s each on 16 vCPUs (AMD EPYC).", "r²SCAN+rVV10 elastic constants in VASP, 6 runs (98 to 103 atoms): 676 to 1,007 s each on 16 vCPUs (AMD EPYC, Intel Xeon).", "HSE06 levels in VASP, 4 runs (98 to 103 atoms): 79 to 141 s each on 16 vCPUs (AMD EPYC, Intel Xeon).", "r²SCAN optical spectrum in VASP, 4 runs (98 to 103 atoms): 390 to 502 s each on 16 vCPUs (AMD EPYC)."]}